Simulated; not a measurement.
{"formula": "BaP2O6", "space_group": "P2_1/c", "property": "dielectric response", "method": {"name": "r²SCAN perturbation theory, at 0 K", "program": "dft", "known_error": "In our tests against measurements, in r²SCAN, electronic permittivities of main-group and closed-shell compounds were typically 4% too high (65 crystals), and static ones under 20 were 4% off (85, mostly measured at room temperature)."}, "notes": ["The indices and the reflectance, at normal incidence, hold well below the gap and above the vibrations, and the polarisability is by Clausius and Mossotti's relation. A single permittivity is a mean over directions, and the single index and the reflectance follow from the mean electronic permittivity. The principal indices are listed lowest first, and the birefringence is their spread.", "Tensors have x along a and y in the plane of a and b, and a Born tensor is that of the atom at its site's listed position, with a row for each direction of the field. An element's sites are numbered in the structure's order.", "The listed frequencies are harmonic, at Γ and transverse, with each degenerate set given once. Stability away from Γ wasn't calculated.", "The remaining notes are on the crystal's structure and ground state.", "The gap in r²SCAN is typically 20 to 30% too narrow, by our tests."], "values": {"static_permittivity": 7.34, "electronic_permittivity": 2.66, "ionic_permittivity": 4.67, "refractive_index": 1.63, "principal_refractive_indices": [1.619, 1.635, 1.641], "birefringence": 0.021, "reflectance_below_the_gap": 0.058, "electronic_polarisability_Å3_per_formula_unit": 10.8, "static_permittivity_tensor": [[7.6, 0, 0.46], [0, 7.18, 0], [0.46, 0, 7.23]], "electronic_permittivity_tensor": [[2.62, 0, -0.01], [0, 2.69, 0], [-0.01, 0, 2.67]], "born_charges_e": [{"site": "Ba", "mean": 2.79, "tensor": [[2.69, -0.09, -0.01], [-0.07, 2.97, 0.16], [0.04, -0.02, 2.71]]}, {"site": "P1", "mean": 3.57, "tensor": [[3.38, -0.48, -0.15], [0.01, 3.49, 0.02], [0.07, -0.03, 3.85]]}, {"site": "P2", "mean": 3.54, "tensor": [[3.51, -0.21, 0.19], [-0.33, 3.69, -0.58], [-0.17, 0.03, 3.42]]}, {"site": "O1", "mean": -1.64, "tensor": [[-2.18, 0.03, 0.42], [0.01, -1.32, 0.08], [0.29, 0.08, -1.4]]}, {"site": "O2", "mean": -1.58, "tensor": [[-1.12, 0.13, 0.15], [0.19, -1.35, -0.33], [0.23, -0.35, -2.27]]}, {"site": "O3", "mean": -1.53, "tensor": [[-1.73, 0.56, -0.19], [0.43, -1.77, -0.02], [-0.07, 0.02, -1.1]]}, {"site": "O4", "mean": -1.85, "tensor": [[-2.13, -1.15, -0.45], [-1.18, -2.29, -0.51], [-0.43, -0.38, -1.12]]}, {"site": "O5", "mean": -1.73, "tensor": [[-1.3, 0.12, 0.05], [0.24, -1.48, 0.96], [0.04, 0.69, -2.4]]}, {"site": "O6", "mean": -1.58, "tensor": [[-1.12, -0.24, -0.02], [-0.14, -1.94, 0.37], [0, 0.52, -1.69]]}], "infrared_active_frequencies_cm-1": [52, 68, 95, 98, 109, 119, 120, 138, 142, 163, 168, 169, 181, 183, 204, 219, 249, 280, 307, 330, 337, 349, 361, 374, 417, 427, 450, 464, 477, 477, 497, 516, 553, 556, 583, 684, 706, 745, 766, 837, 905, 1023, 1040, 1062, 1104, 1109, 1151, 1246, 1248, 1255, 1297], "permittivity_that_each_adds": [0.03, 0.01, 0.57, 0.88, 0.17, 0.4, 0.35, 0.23, 0.01, 0.29, 0.28, 0.05, 0.0, 0.04, 0.01, 0.0, 0.0, 0.0, 0.01, 0.02, 0.0, 0.02, 0.0, 0.0, 0.14, 0.05, 0.08, 0.05, 0.02, 0.19, 0.02, 0.01, 0.05, 0.06, 0.01, 0.02, 0.0, 0.03, 0.01, 0.11, 0.11, 0.11, 0.02, 0.0, 0.03, 0.01, 0.0, 0.05, 0.07, 0.02, 0.0], "other_optical_frequencies_cm-1": [45, 55, 64, 74, 90, 102, 105, 107, 116, 117, 129, 129, 150, 158, 159, 189, 198, 202, 238, 259, 265, 295, 319, 326, 342, 344, 376, 415, 440, 452, 462, 481, 482, 515, 541, 550, 568, 592, 683, 698, 758, 776, 836, 943, 1032, 1042, 1060, 1101, 1112, 1145, 1239, 1242, 1246, 1257], "highest_polar_longitudinal_frequency_cm-1": 1311}, "measured": ["Measured on Ba(PO3)2 (amorphous): refractive index 1.585 (at 589.3 nm, melt-quenched metaphosphate glass, nominal composition).", "Measured on Ba(PO3)2 (amorphous): refractive index 1.5899 (at 546.1 nm)."], "structure": {"cell": {"a": 7.539, "b": 6.932, "c": 11.783, "beta": 124.72}, "sites": [["Ba", "4e", 0.1805, 0.0967, 0.3236], ["P", "4e", 0.2069, 0.7045, 0.5781], ["P", "4e", 0.4565, 0.6068, 0.3363], ["O", "4e", 0.0648, 0.6836, 0.6281], ["O", "4e", 0.1134, 0.7255, 0.9357], ["O", "4e", 0.2901, 0.0302, 0.8174], ["O", "4e", 0.3171, 0.0029, 0.1021], ["O", "4e", 0.4069, 0.6591, 0.1849], ["O", "4e", 0.4985, 0.7087, 0.9128]], "relaxed_in": "r²SCAN", "starting_structure": "a measured one from the Crystallography Open Database"}, "ground_state": {"method": "r²SCAN", "program": "dft", "energy_above_hull_meV_per_atom": 0, "magnetic_order": "none"}, "notes_on_the_results": {"notes": ["Of the 4.67 that the ions add to the mean permittivity, 0.88 comes from the vibration at 98 cm⁻¹ (kinetic energy 54% Ba, 30% O and 15% P), 0.57 from that at 95 cm⁻¹ (52% O, 33% Ba and 15% P) and 0.40 from that at 119 cm⁻¹ (70% Ba and 23% O). The polar vibrations' mean frequency, weighted by what each adds and taken over inverse squares, is 133 cm⁻¹. That leaves out those under 95 cm⁻¹, which together add only 0.04.", "The lowest optical vibration's kinetic energy is 48% Ba, 42% O and 10% P, and the highest one's 54% O and 46% P.", "The structure's symmetry forbids piezoelectricity."]}, "run_times": {"this_property": ["r²SCAN DFPT Γ-point phonons, permittivity and Born charges with their ground state (36 atoms, 24 k-points, further k-points of its own for the field's response): 3.0 min on 16 vCPUs (Intel Xeon)."]}}